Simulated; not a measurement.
{"formula": "MnCr2VO8", "space_group": "Cmmm", "property": "magnetic ground state among collinear orders", "method": {"name": "r²SCAN+U (U = 1.7 eV on Mn, 1 eV on Cr and 1 eV on V)", "program": "our DFT code", "known_error": "On oxides and halides with a U in our tests, it told rightly whether a magnet has a net moment or is an antiferromagnet in 158 of 184, missed measured ordered moments by 0.3 μB on average, and gave an order to 10 of 11 that really have none. Its competing phases and elements may have used any of our builds. Put on one zero, their energies agreed within 0.13 meV per atom in nine of ten, but about one magnetic run in fifty ended in another state."}, "notes": ["The moments are spins alone, and a site's is that within a sphere whose radius is about 0.4 of its atom's shortest bond.", "A label such as O1 counts that element's sites, in the structure's order.", "The polarisation is averaged over about 0.1 eV."], "caution": "Some of these results are doubtful; see the notes after them.", "values": {"magnetic_order": "ferrimagnetic", "kind_of_order_is_decided_in_this_method": false, "net_moment_μB_per_formula_unit": 2.0, "magnetisation_T": 0.2, "site_moments_μB": {"Mn": -2.44, "Cr": 2.07, "V": 0.27, "O1": -0.08, "O2": -0.1, "O3": -0.05}, "spin_polarisation_at_fermi_level_percent": 100, "whole_band_gap_of_the_insulating_spin_eV": 1.25, "list_of_orders": [{"order": "parallel spins", "energy_meV_per_magnetic_atom": 0}, {"order": "the ground state's order (spins opposed in none of the Cr–Cr pairs at 2.89 Å, all of the Cr–Mn pairs at 3.45 Å and all at 3.48 Å)", "energy_meV_per_magnetic_atom": 1.2}, {"order": "spins opposed in none of the Cr–Cr pairs at 2.89 Å, half of the Cr–Mn pairs at 3.45 Å and half at 3.48 Å", "energy_meV_per_magnetic_atom": 22}, {"order": "spins opposed in all of the Cr–Cr pairs at 2.89 Å, half of the Cr–Mn pairs at 3.45 Å and half at 3.48 Å", "energy_meV_per_magnetic_atom": 96}]}, "structure": {"cell": {"a": 6.266, "b": 6.337, "c": 5.768}, "sites": [["Mn", "2a", 0, 0, 0], ["Cr", "4l", 0, 0.5, 0.2488], ["V", "2d", 0, 0, 0.5], ["O", "4g", 0.2997, 0, 0], ["O", "4h", 0.3009, 0, 0.5], ["O", "8n", 0, 0.1919, 0.2544]], "relaxed_in": "r²SCAN+U (U = 1.7 eV on Mn, 1 eV on Cr and 1 eV on V)", "starting_structure": "a calculated one from the Alexandria database"}, "ground_state": {"method": "r²SCAN+U", "program": "our DFT code", "energy_above_hull_meV_per_atom": 46}, "repeats": [{"of": "relaxation and ground state", "report": ["VASP relaxed MnCr₂VO₈ again in r²SCAN+U, from our DFT code's structure and magnetic order, with VASP's own PAW files. Our DFT code's values are in brackets.", "It has space group Cmmm, with a = 6.272 Å (6.266 Å), b = 6.344 Å (6.337 Å), c = 5.767 Å (5.768 Å), and no atom shifted by more than 0.002 Å within the cell.", "Formation energy: −2.143 eV per atom (−2.116).", "Volume: 9.56 Å³ per atom (9.54).", "Gap: 0.00 eV (0.00).", "Largest site moment: 2.45 μB (2.44).", "VASP's U acts within its atomic spheres, on other orbitals than our DFT code's, so the codes differ more than they would without a U. VASP's fitted energies for Mn, Cr, V and O were matched to our DFT code's results, so the formation energies agree partly by construction.", "In the repeat of the ground state's state, each element's largest moment in μB is Mn 2.45 (2.44), Cr 2.06 (2.07) and V 0.24 (0.27).", "The repeat ended in the magnetic order that it was started in.", "VASP can't search for the lowest filling of the d orbitals, so it was started from the one that our DFT code found, and kept that. Started from free atoms instead, it finds the same filling."], "run_times": {"this_calculation": ["The learned potential PET-OMat, finite-difference Hessian to precondition DFT's relaxation (12 atoms): 11 s on 4 vCPUs (AMD EPYC).", "VASP, r²SCAN+U relaxation (12 atoms, 768 k-points, spin-polarised, 2 steps): 25 min on 32 vCPUs (AMD EPYC).", "VASP, r²SCAN+U single point (12 atoms, 768 k-points, spin-polarised): 14 min on 16 vCPUs (AMD EPYC).", "VASP, r²SCAN+U single point with band energies (12 atoms, 768 k-points, bands at 196 k-points, spin-polarised): 21 min on 16 vCPUs (Intel Xeon).", "Together these used 23 vCPU-hours."]}}], "notes_on_the_results": {"notes": ["By their coarse meshes of k-points, the list's energies can be several meV off.", "The magnetic order is undecided, since the lowest states are too close to rank with confidence. One of them has a net moment of 8.0 μB per formula unit, and the values are for another. Spins are parallel out to 2.90 Å, and opposed in all of the Cr–Mn pairs at 3.45 Å and in all at 3.48 Å.", "This is the lowest state found from 25 collinear starts. The list's distances and energies, per Mn or Cr atom, are from rougher runs with fewer k-points, on the structure relaxed from parallel spins. With the two compared states relaxed and with the full k-points, this state lies 1.8 meV per Mn or Cr atom below parallel spins. The list leaves out further states, from +26 up.", "The electrons with a U may settle in several states, and this is the lowest that a search found in this cell.", "It is a half-metal, with its gap in the minority spin.", "The crystal comes out as a metal with its U, which suits insulators: a U favours moments, and an order of charges or orbitals that would open a gap can be missed."]}}